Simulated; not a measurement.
{"step": "CH3NCH* + O* → CH3NC* + OH*", "face": "Ni(111)", "about": "Part of a network of reactions for the thermal atomic layer deposition of Ni on itself. The slab was cut from the crystal at rev-vdW-DF2's lattice (a = 3.497 Å), and is 6.1 Å thick, with its lowest 50% of atoms held. It's a magnet in rev-vdW-DF2, with up to 0.7 μB on an atom, and the learned potentials that proposed its structures take no spin. In rev-vdW-DF2's tests of this slab with Cl, CO and an adatom, a finer k-mesh than the energies' moved an energy of adsorption by up to 0.01 eV (0.8%), a wider cell (where the site was the same) by 0.007 eV (0.4%), and more held layers by 0.01 eV (0.6%), where the percentages are of those energies' mean size. r²SCAN+rVV10 makes the clean slab a stronger magnet than rev-vdW-DF2 does (0.81 μB an atom against 0.65), and can stand apart on it: counted from CH₄ and H₂, it puts a C atom 0.48 eV higher, against at most 0.13 on the pure metals without spin.", "method": "Plane-wave PAW DFT in our DFT code. rev-vdW-DF2 made the structures and vibrations, from starts that learned potentials proposed, and r²SCAN+rVV10, optB88-vdW and RPBE are single points on those structures. optB88-vdW is close kin to rev-vdW-DF2, so their agreement shows little, and RPBE has no dispersion, so it binds large fragments too weakly. A star marks what is adsorbed. Each fragment is alone in its cell on a clean face, where a film that grows is crowded and rough. Energies are electronic, with no zero-point energy unless they say so. The slab is Ni64, with its lowest 32 atoms held, in a cell of 0.85 nm² by 22.5 Å, with a dipole correction. Its k-mesh is 2×2 shifted for structures and 3×3 shifted for energies, which are extrapolated from a Gaussian smearing of 0.2 eV. Each energy had a search for lower electronic states. rev-vdW-DF2's also tested for a magnet, and the other methods have spin only where it found one. Wavenumbers are with the slab held still, so by the reduced mass the stretch of a bond to one of its atoms is too low, by up to about half where that atom is much the lighter. Reactants and products are each at their lowest found, and apart, from runs that aren't among those timed here. Atoms count as bonded within 1.22 times the sum of their covalent radii plus 0.1 Å, and hollows of different stacking aren't told apart.", "search": "The learned potential PET-MAD began 18 scans and 40 guesses with the bonds half made, and refined the lowest, which it also tried at 24 other places. Another learned potential climbed from 32 copies of the lowest tops. DFT tried 4 of the lowest paths, and a lower one may exist. Moves between sites and conformers are taken to be faster than the step. One calculator jumped between all these structures, which is the likely cause of any warning on its trajectory's energy.", "known_errors": ["Against 15 barriers of small molecules on Ru, Rh, Ir and NiAl, derived from measurements (three are those of functionals that match molecular beams, one of them RPBE), the mean absolute error was 0.41 eV (46% of the mean size) in rev-vdW-DF2, 0.50 (55%) in r²SCAN+rVV10, 0.35 (39%) in optB88-vdW and 0.16 (18%) in RPBE. On average rev-vdW-DF2 put the 7 from the gas 0.56 eV (77%) too low, the 5 splittings on the surface 0.29 eV (31%) too low and the 3 recombinations 0.28 eV (22%) too high. In rev-vdW-DF2, 29 differences between them of over 0.2 eV (0.87 on average) were 58% off, and 86% had the right sign. So rev-vdW-DF2 missed our pass mark (0.2 eV and 25%, with differences under 50% off and 85% right in sign). RPBE met it. Trends between faces are barely tested. No measured case had a halogen, a precursor or a large ligand, or was on Mo or a silicide.", "A random 162 steps were searched again on PET-MAD alone, about three times as hard and from another seed. In rev-vdW-DF2 its top was over 0.1 eV lower (about 14% of a typical barrier) in 24, and that much higher in 11. Only 10 of the lower ones were converged saddles that lead to the products, and those were at most 0.5 eV lower.", "As a test of the program alone, VASP made r²SCAN+rVV10 single points on the same structures for 1099 steps of smaller fragments without spin. Its barriers differed from our DFT code's by a mean 0.004 eV (0.6% of their mean size), and by at most 0.03."], "outcome": "The top is a saddle that was converged on DFT's forces, with a negative curvature along its mode. DFT relaxations from its two sides gave the structures before and after it. Those could stop at 0.05 eV/Å, so either may be a shelf and no true minimum.", "top_above_the_reactants_eV": {"rev-vdW-DF2": 1.36, "r²SCAN+rVV10": 1.34, "optB88-vdW": 1.37, "RPBE": 1.29, "range": "0.08 eV, 6% of their mean size (0.03 eV without RPBE)"}, "reaction_energy_eV": {"rev-vdW-DF2": 0.02, "r²SCAN+rVV10": -0.03, "optB88-vdW": -0.01, "RPBE": -0.23, "range": "0.25 eV, of values near zero (0.05 eV without RPBE)", "signs": "too near zero to tell"}, "rates": {"about": "By transition-state theory, at kT/h over the highest in free energy of the top and the two sides, with no tunnelling, diffusion or count of equivalent paths. Where two fragments meet, a constant is per site, and is to be multiplied by both coverages. The adsorbate's atoms vibrate harmonically on a rigid slab, with imaginary modes and those under 50 cm⁻¹ raised to that, which understates the entropy of what is loosely bound.", "°C": [200, 300, 400], "forward": {"rev-vdW-DF2_zero_point_change_to_the_top_eV": -0.18, "rev-vdW-DF2_prefactor_over_the_top_at_300_°C_per_s": "6.0e+13", "log10_rate_constant_per_s": {"rev-vdW-DF2": [1.0, 3.4, 5.0], "r²SCAN+rVV10": [1.3, 3.6, 5.2], "optB88-vdW": [0.9, 3.3, 4.9], "RPBE": [1.8, 4.0, 5.5], "range": [0.9, 0.7, 0.6], "range_without_RPBE": [0.4, 0.3, 0.3]}}, "backward": {"rev-vdW-DF2_zero_point_change_to_the_top_eV": -0.13, "rev-vdW-DF2_prefactor_over_the_top_at_300_°C_per_s": "1.1e+12", "log10_rate_constant_per_s": {"rev-vdW-DF2": [-0.9, 1.4, 3.0], "r²SCAN+rVV10": [-1.2, 1.1, 2.7], "optB88-vdW": [-1.3, 1.0, 2.7], "RPBE": [-2.8, -0.2, 1.6], "range": [1.9, 1.6, 1.4], "range_without_RPBE": [0.4, 0.4, 0.3]}}}, "in_rev-vdW-DF2": {"apart": {"CH3NCH*": "C to 2 Ni; N to 2 Ni", "O*": "O to 3 Ni", "CH3NC*": "C to 3 Ni", "OH*": "O to 3 Ni"}, "along_the_path": {"before": {"eV_against_the_top_on_the_structures_mesh": -1.4, "parting_C1–H2_Å": 1.1, "forming_H2–O8_Å": 4.26, "bonded": "C to 2 Ni; N to 2 Ni; O to 3 Ni"}, "top": {"eV_against_the_top_on_the_structures_mesh": 0.0, "parting_C1–H2_Å": 1.39, "forming_H2–O8_Å": 1.25, "bonded": "C to 3 Ni; N to 1 Ni; O to 3 Ni"}, "after": {"eV_against_the_top_on_the_structures_mesh": -1.15, "parting_C1–H2_Å": 2.88, "forming_H2–O8_Å": 0.97, "bonded": "C to 3 Ni; O to 3 Ni"}}, "at_the_top": {"bonds_to_the_slab_Å": {"C1–Ni(s)": [1.89, 2.18, 2.22], "N3–Ni(s)": [1.91], "O8–Ni(s)": [1.87, 1.94, 2.01]}, "own_bonds_Å": {"C1–H2": 1.39, "C1–N3": 1.27, "N3–C4": 1.45, "C4–H5": 1.1, "C4–H6": 1.1, "C4–H7": 1.1, "H2–O8": 1.25}, "bader_charge_e": -1.0, "bader_charges_e": {"C1": 0.26, "H2": 0.43, "N3": -1.2, "C4": 0.36, "H5": 0.04, "H6": 0.04, "H7": 0.04, "O8": -0.97}, "work_function_eV": {"clean": 5.33, "with_it": 4.55}, "d_band_centre_of_the_bonded_atoms_when_clean_eV": -1.46, "moment_of_the_cell_μB": {"clean": 41.45, "with_it": 40.65}, "largest_move_of_a_slab_atom_Å": 0.15, "wavenumbers_cm-1": "1550i 63 96 137 157 198 215 313 340 433 486 518 930 992 1067 1108 1262 1370 1414 1435 1582 2925 2997 3034", "structure_Å": "C1 0.00 0.00 1.55; H2 -0.68 1.18 1.83; N3 -0.15 -1.19 1.98; C4 -0.70 -1.75 3.19; H5 -0.25 -2.74 3.37; H6 -1.79 -1.88 3.07; H7 -0.49 -1.08 4.04; O8 -1.35 2.10 1.32; Ni(s) -0.23 -1.63 0.12; Ni(s) -1.50 0.57 0.02; Ni(s) 1.04 0.60 0.09; Ni(s) -2.73 2.74 0.11; Ni(s) -0.18 2.81 0.03"}}, "run_times": ["a search for a fragment's poses with the learned potential PET-MAD (71 atoms): 367 s on 16 vCPUs (AMD EPYC).", "a search for a step's saddles with the learned potential PET-MAD (72 atoms): 1,736 s on 16 vCPUs (Intel Xeon).", "rev-vdW-DF2 search for a saddle and its ends in our DFT code, with the learned potential PET-MAD choosing the steps, 2 runs (72 atoms): 1,817 to 4,520 s each on 16 vCPUs (Intel Xeon).", "rev-vdW-DF2 relaxation of a slab in our DFT code (64 atoms): 78 s on 16 vCPUs (AMD EPYC).", "rev-vdW-DF2 single point on a slab in our DFT code, with a search for lower electronic states, 3 runs (64 to 72 atoms): 145 to 176 s each on 16 vCPUs (AMD EPYC, Intel Xeon).", "r²SCAN+rVV10 single point on a slab in our DFT code, with a search for lower electronic states, 2 runs (64 to 72 atoms): 550 to 596 s each on 16 vCPUs (AMD EPYC, Intel Xeon).", "optB88-vdW single point on a slab in our DFT code, with a search for lower electronic states, 2 runs (64 to 72 atoms): 158 to 234 s each on 16 vCPUs (AMD EPYC, Intel Xeon).", "RPBE single point on a slab in our DFT code, with a search for lower electronic states, 2 runs (64 to 72 atoms): 137 to 316 s each on 16 vCPUs (AMD EPYC, Intel Xeon).", "searches for saddles and their ends with a learned potential, and not DFT (72 atoms): 15 s on one shared H100.", "rev-vdW-DF2 force constants of an adsorbate by finite differences in our DFT code, 2 runs (72 atoms): 597 to 908 s each on 16 vCPUs (AMD EPYC, Intel Xeon)."]}